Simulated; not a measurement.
{"series": "AlBrI*, on the clean faces of conductors", "what_changes": "the face", "about": "These values are gathered from the members' own records, and the series may have further members that aren't given here. A pair of members is compared in the methods that have both. The methods disagree on it if two put it in opposite orders, each by more than any stated margin, and it's otherwise too close to tell if one is within that margin. Signs are counted likewise. A percentage is null where the mean size is within the margin. Agreement between methods doesn't show that they're right.", "quantities": [{"quantity": "the energy of Al(solid) + HBr(g) + HI(g) → AlBrI* + H2(g), in eV", "methods_and_checks": ["Plane-wave PAW DFT. rev-vdW-DF2 made the structures and vibrations, from starts that learned potentials proposed, and r²SCAN+rVV10, optB88-vdW and RPBE are single points on those structures. optB88-vdW is close kin to rev-vdW-DF2, so their agreement shows little, and RPBE has no dispersion, so it binds large fragments too weakly. A star marks what is adsorbed. Each fragment is alone in its cell on a clean face, where a film that grows is crowded and rough. Energies are electronic, with no zero-point energy unless they say so. Against 9 binding energies of H, O and small molecules on Ru, Rh and Ir, derived from measurements, the mean absolute error was 0.33 eV (29% of the mean size) in rev-vdW-DF2, 0.49 (43%) in r²SCAN+rVV10, 0.33 (29%) in optB88-vdW and 0.29 (25%) in RPBE. In rev-vdW-DF2, all of them were too strong. RPBE's error is mostly that of NH₃ and two alkanes, which it binds too weakly or not at all. In rev-vdW-DF2, 7 differences between them of over 0.2 eV (0.61 on average) were 25% off, and 100% had the right sign. So rev-vdW-DF2 missed our pass mark (0.2 eV and 25%, with differences under 50% off and 85% right in sign). Trends between faces are barely tested. No measured case had a halogen, a precursor or a large ligand, or was on Mo or a compound. In all 26 whole reactions that were checked against tabulated enthalpies (of metal halides, carbonyls and RuO₄), all four methods put the way from the gaseous precursor to the film too far uphill, by a mean 1.6 to 1.9 eV a molecule (47% to 57% of the mean size). Their spread doesn't show this error, and how it's shared among the steps is unknown."], "members": [{"member": "Al₃Sc(111)", "rev-vdW-DF2": -3.37, "r²SCAN+rVV10": -3.5, "optB88-vdW": -3.58, "RPBE": -2.73}, {"member": "Al₃Ta(110)", "rev-vdW-DF2": -3.36, "r²SCAN+rVV10": -3.5, "optB88-vdW": -3.5, "RPBE": -2.7}, {"member": "Al₃Ti(110)", "rev-vdW-DF2": -3.59, "r²SCAN+rVV10": -3.73, "optB88-vdW": -3.74, "RPBE": -2.94}, {"member": "D0₂₃-ZrAl₃(110)", "rev-vdW-DF2": -3.57, "r²SCAN+rVV10": -3.69, "optB88-vdW": -3.71, "RPBE": -2.94}, {"member": "γ-TiAl(110)", "rev-vdW-DF2": -3.63, "r²SCAN+rVV10": -3.82, "optB88-vdW": -3.79, "RPBE": -3.02}], "agreement": {"margin": 0.05, "all methods but RPBE": {"on_each_member's_sign": {"agree": 5, "disagree": 0}, "on_each_pair's_order": {"agree": 7, "disagree": 0, "too_close_to_tell": 3}}, "all methods": {"on_each_member's_sign": {"agree": 5, "disagree": 0}, "on_each_pair's_order": {"agree": 7, "disagree": 0, "too_close_to_tell": 3}}, "r²SCAN+rVV10 against rev-vdW-DF2": {"on_each_member's_sign": {"agree": 5, "disagree": 0}, "on_each_pair's_order": {"agree": 7, "disagree": 0, "too_close_to_tell": 3}, "mean_difference": -0.144, "mean_absolute_difference_as_percent_of_the_mean_size": 4.1, "mean_absolute_difference_in_changes_between_members_as_percent_of_their_mean_size": 19.7}, "optB88-vdW against rev-vdW-DF2": {"on_each_member's_sign": {"agree": 5, "disagree": 0}, "on_each_pair's_order": {"agree": 7, "disagree": 0, "too_close_to_tell": 3}, "mean_difference": -0.16, "mean_absolute_difference_as_percent_of_the_mean_size": 4.6, "mean_absolute_difference_in_changes_between_members_as_percent_of_their_mean_size": 21.1}, "RPBE against rev-vdW-DF2": {"on_each_member's_sign": {"agree": 5, "disagree": 0}, "on_each_pair's_order": {"agree": 7, "disagree": 0, "too_close_to_tell": 3}, "mean_difference": 0.638, "mean_absolute_difference_as_percent_of_the_mean_size": 18.2, "mean_absolute_difference_in_changes_between_members_as_percent_of_their_mean_size": 15.8}}}]}